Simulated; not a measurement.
{"formula": "EuPd3Al2", "space_group": "P6/mmm", "property": "electric field gradients and quadrupole couplings", "method": {"name": "r²SCAN", "program": "our DFT code", "known_error": "In our tests on 74 crystals, none a known magnet or with a U, 83 quadrupole couplings lay typically 10% from the measured ones, but small ones can be far off, and in four salts with nearly degenerate d orbitals Fe's Mössbauer splittings were mostly 1.6 to 3 times too large."}, "notes": ["The gradients are for atoms at rest. Vzz is the tensor's principal value of largest size. A coupling is the size of eQVzz/h, for the isotope's tabulated quadrupole moment Q (Stone, IAEA, INDC(NDS)-0833, 2021).", "Spin–orbit coupling is left out, which can move the gradients at and beside Eu. In our tests it moved some heavy elements' by next to nothing, and Bi's in Bi₂Se₃ by over half.", "The gradient at Pd is what is left of large parts that cancel. In our repeats of gradients over 0.3 × 10²¹ V/m² that passed our other checks, our DFT code's and VASP's sizes differed by over a quarter at 3 of 36 sites of Pd and 12 of 55 of Pt.", "We haven't compared a gradient at Eu with measurement, so the known error doesn't cover it.", "The gradients are those of the magnetic state, whose order, uneven filling of the orbitals or slight distortion can give a site a gradient or an asymmetry that the structure's symmetry forbids. Where it makes a site's atoms differ, the largest is given. An NQR line leaves out the hyperfine field of that order, which would split it.", "The remaining notes are on the crystal's structure and ground state.", "r²SCAN puts Eu's filled 4f levels too high, which narrows the gap of a compound of divalent Eu or closes it, and its volume can be 5% too small.", "r²SCAN can choose the wrong magnetic order in a metal."], "caution": "Some of these results are doubtful; see the notes after them.", "values": {"sites": {"Eu": {"Vzz_1e21_V_per_m2": 4.88, "asymmetry": 0.0, "isotope": "151Eu", "quadrupole_coupling_size_MHz": 107, "highest_NQR_line_MHz": 32.0}, "Pd": {"Vzz_1e21_V_per_m2": -6.15, "asymmetry": 0.03, "isotope": "105Pd", "quadrupole_coupling_size_MHz": 98.1, "highest_NQR_line_MHz": 29.4}, "Al": {"Vzz_1e21_V_per_m2": -2.45, "asymmetry": 0.0, "Vzz_axis": "along c", "isotope": "27Al", "quadrupole_coupling_size_MHz": 8.7, "highest_NQR_line_MHz": 2.61}}}, "structure": {"cell": {"a": 5.642, "c": 3.935}, "sites": [["Eu", "1a", 0, 0, 0], ["Pd", "3g", 0.5, 0, 0.5], ["Al", "2c", "1/3", "2/3", 0]], "relaxed_in": "r²SCAN", "starting_structure": "a calculated one from the Open Quantum Materials Database"}, "ground_state": {"method": "r²SCAN", "program": "our DFT code", "energy_above_hull_meV_per_atom": 0, "magnetic_order": "ferromagnetic"}, "notes_on_the_results": {"notes": ["By Löwdin's projections, Al's p orbital along the axis of Vzz holds 0.81 electrons, and the two across it 0.70 each on average. These counts move charge from anions to cations, so they compare only between sites with like neighbours, and to about 0.03 electron. In our tests an imbalance of under 0.2 electron followed the gradient poorly.", "At Eu and Pd, a coarser mesh of k-points may change the gradient by up to a quarter, or by 0.04 × 10²¹ V/m² where it is small."]}, "run_times": {"this_property": ["Our DFT code, r²SCAN single point with electric field gradients (6 atoms, 4,725 k-points, spin-polarised): 22 s on 16 vCPUs (AMD EPYC).", "Our DFT code, r²SCAN single point with electric field gradients (6 atoms, 1,936 k-points, spin-polarised): 33 s on 4 vCPUs (AMD EPYC).", "Our DFT code, r²SCAN single point (6 atoms, 1,400 k-points, spin-polarised): 39 s on 4 vCPUs (AMD EPYC).", "Together these used 11 vCPU-minutes."]}}